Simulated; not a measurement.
{"series": "Core levels of the products of the adsorption of compounds of W on bare α-Al₂O₃(0001)", "what_changes": "the ligands", "about": "These values are gathered from the members' own records, and the series may have further members that aren't given here. A pair of members is compared in the methods that have both. The methods disagree on it if two put it in opposite orders, each by more than any stated margin, and it's otherwise too close to tell if one is within that margin. Signs are counted likewise. A percentage is null where the mean size is within the margin. Agreement between methods doesn't show that they're right.", "quantities": [{"quantity": "W 4f7/2 binding energy from the clean face's vacuum level, in eV", "methods_and_checks": ["Plane-wave PAW DFT in VASP 6.6.1, as the difference of total energies with and without a core hole, corrected on a surface for the hole's periodic images. Each functional takes the same structure, which r²SCAN+rVV10 in our DFT code relaxed, mostly from a learned potential's proposal. Each element's binding energies are tied to one measured line, so the functionals' agreement on their size shows little, and it's their changes between members that test them. The runs have a frozen core, and on our test molecules r²SCAN's 2p shifts of Al, Si, P and S were on average 6 to 7% larger than all-electron PySCF's, by up to 0.6 eV, and some metals' were off by as large a share or more. A small shift whose initial- and final-state parts nearly cancel can be off by a larger one. A member with unlike atoms of an element gives the sort that its note names. Unless the quantity names an element, that atom can be of another element from one member to the next, as the one that binds comes first. Outside metals each face has its own zero, its vacuum level, so a change of binding energy between faces includes that of their potentials, and spectra wouldn't show it as it stands. Members can differ in their site and coverage, and their own records have the known errors."], "members": [{"member": "WOCl4", "note": "4f7/2 of W in Cl2OW, bonded to O and 2 Cl, and to 2 O of the surface; its own record has a doubt; its sort is unchecked against measurements. Its energy was slow to settle, probably as electrons drifted into a level that the hole pulls down, so every functional's value may include some or all of that transfer.", "r²SCAN": 40.74, "HSE06": 41.12, "PBEsol": 40.32}, {"member": "WF6", "note": "4f7/2 of W in F4W, bonded to 4 F, and to 3 O of the surface; its own record has a doubt; its sort is unchecked against measurements. Its energy was slow to settle, probably as electrons drifted into a level that the hole pulls down, so every functional's value may include some or all of that transfer. Its values, but for PBEsol's, are from a second start, which stops sooner, with less transfer of electrons, and where a transfer is real the first may be the better.", "r²SCAN": 42.3, "HSE06": 42.82, "PBEsol": 41.68}], "agreement": {"margin": 0.1, "all methods": {"on_each_member's_sign": {"agree": 2, "disagree": 0}, "on_each_pair's_order": {"agree": 1, "disagree": 0}}, "HSE06 against r²SCAN": {"on_each_member's_sign": {"agree": 2, "disagree": 0}, "on_each_pair's_order": {"agree": 1, "disagree": 0}, "mean_difference": 0.45, "mean_absolute_difference_as_percent_of_the_mean_size": 1.1, "mean_absolute_difference_in_changes_between_members_as_percent_of_their_mean_size": 9.0}, "PBEsol against r²SCAN": {"on_each_member's_sign": {"agree": 2, "disagree": 0}, "on_each_pair's_order": {"agree": 1, "disagree": 0}, "mean_difference": -0.52, "mean_absolute_difference_as_percent_of_the_mean_size": 1.3, "mean_absolute_difference_in_changes_between_members_as_percent_of_their_mean_size": 12.8}}}, {"quantity": "shift of the named atom's line from the free molecule's, in eV", "methods_and_checks": ["Plane-wave PAW DFT in VASP 6.6.1, as the difference of total energies with and without a core hole, corrected on a surface for the hole's periodic images. Each functional takes the same structure, which r²SCAN+rVV10 in our DFT code relaxed, mostly from a learned potential's proposal. Each element's binding energies are tied to one measured line, so the functionals' agreement on their size shows little, and it's their changes between members that test them. The runs have a frozen core, and on our test molecules r²SCAN's 2p shifts of Al, Si, P and S were on average 6 to 7% larger than all-electron PySCF's, by up to 0.6 eV, and some metals' were off by as large a share or more. A small shift whose initial- and final-state parts nearly cancel can be off by a larger one. A member with unlike atoms of an element gives the sort that its note names. Unless the quantity names an element, that atom can be of another element from one member to the next, as the one that binds comes first. Outside metals each face has its own zero, its vacuum level, so a change of binding energy between faces includes that of their potentials, and spectra wouldn't show it as it stands. Members can differ in their site and coverage, and their own records have the known errors."], "members": [{"member": "WOCl4", "note": "4f7/2 of W in Cl2OW, bonded to O and 2 Cl, and to 2 O of the surface; counted from free WOCl4's W bonded to O and 4 Cl; its own record has a doubt; its sort is unchecked against measurements. Its energy was slow to settle, probably as electrons drifted into a level that the hole pulls down, so every functional's value may include some or all of that transfer.", "r²SCAN": -2.14, "HSE06": -2.06, "PBEsol": -2.1}, {"member": "WF6", "note": "4f7/2 of W in F4W, bonded to 4 F, and to 3 O of the surface; counted from free WF6's W bonded to 6 F; its own record has a doubt; its sort is unchecked against measurements. Its energy was slow to settle, probably as electrons drifted into a level that the hole pulls down, so every functional's value may include some or all of that transfer. Its values, but for PBEsol's, are from a second start, which stops sooner, with less transfer of electrons, and where a transfer is real the first may be the better.", "r²SCAN": -3.57, "HSE06": -3.63, "PBEsol": -3.5}], "agreement": {"margin": 0.1, "all methods": {"on_each_member's_sign": {"agree": 2, "disagree": 0}, "on_each_pair's_order": {"agree": 1, "disagree": 0}}, "HSE06 against r²SCAN": {"on_each_member's_sign": {"agree": 2, "disagree": 0}, "on_each_pair's_order": {"agree": 1, "disagree": 0}, "mean_difference": 0.01, "mean_absolute_difference_as_percent_of_the_mean_size": 2.5, "mean_absolute_difference_in_changes_between_members_as_percent_of_their_mean_size": 9.8}, "PBEsol against r²SCAN": {"on_each_member's_sign": {"agree": 2, "disagree": 0}, "on_each_pair's_order": {"agree": 1, "disagree": 0}, "mean_difference": 0.055, "mean_absolute_difference_as_percent_of_the_mean_size": 1.9, "mean_absolute_difference_in_changes_between_members_as_percent_of_their_mean_size": 2.1}}}, {"quantity": "Cl 2p3/2 binding energy from the clean face's vacuum level, in eV", "methods_and_checks": ["Plane-wave PAW DFT in VASP 6.6.1, as the difference of total energies with and without a core hole, corrected on a surface for the hole's periodic images. Each functional takes the same structure, which r²SCAN+rVV10 in our DFT code relaxed, mostly from a learned potential's proposal. Each element's binding energies are tied to one measured line, so the functionals' agreement on their size shows little, and it's their changes between members that test them. The runs have a frozen core, and on our test molecules r²SCAN's 2p shifts of Al, Si, P and S were on average 6 to 7% larger than all-electron PySCF's, by up to 0.6 eV, and some metals' were off by as large a share or more. A small shift whose initial- and final-state parts nearly cancel can be off by a larger one. A member with unlike atoms of an element gives the sort that its note names. Unless the quantity names an element, that atom can be of another element from one member to the next, as the one that binds comes first. Outside metals each face has its own zero, its vacuum level, so a change of binding energy between faces includes that of their potentials, and spectra wouldn't show it as it stands. Members can differ in their site and coverage, and their own records have the known errors."], "members": [{"member": "WOCl4", "note": "2p3/2 of Cl, bonded to Al of the surface; its sort is unchecked against measurements", "r²SCAN": 202.98, "HSE06": 202.95, "PBEsol": 203.04}, {"member": "WCl6", "note": "2p3/2 of Cl in Cl5W, bonded to W, and to Al of the surface; the mean of 1 at 203.85 and 1 at 204.81 in r²SCAN; its sort is unchecked against measurements", "r²SCAN": 204.33, "HSE06": 204.35, "PBEsol": 204.31}], "agreement": {"margin": 0.1, "all methods": {"on_each_member's_sign": {"agree": 2, "disagree": 0}, "on_each_pair's_order": {"agree": 1, "disagree": 0}}, "HSE06 against r²SCAN": {"on_each_member's_sign": {"agree": 2, "disagree": 0}, "on_each_pair's_order": {"agree": 1, "disagree": 0}, "mean_difference": -0.005, "mean_absolute_difference_as_percent_of_the_mean_size": 0.0, "mean_absolute_difference_in_changes_between_members_as_percent_of_their_mean_size": 3.7}, "PBEsol against r²SCAN": {"on_each_member's_sign": {"agree": 2, "disagree": 0}, "on_each_pair's_order": {"agree": 1, "disagree": 0}, "mean_difference": 0.02, "mean_absolute_difference_as_percent_of_the_mean_size": 0.0, "mean_absolute_difference_in_changes_between_members_as_percent_of_their_mean_size": 5.9}}}, {"quantity": "shift from the substrate's own line, of a surface atom that the species has changed, in eV", "methods_and_checks": ["Plane-wave PAW DFT in VASP 6.6.1, as the difference of total energies with and without a core hole, corrected on a surface for the hole's periodic images. Each functional takes the same structure, which r²SCAN+rVV10 in our DFT code relaxed, mostly from a learned potential's proposal. Each element's binding energies are tied to one measured line, so the functionals' agreement on their size shows little, and it's their changes between members that test them. The runs have a frozen core, and on our test molecules r²SCAN's 2p shifts of Al, Si, P and S were on average 6 to 7% larger than all-electron PySCF's, by up to 0.6 eV, and some metals' were off by as large a share or more. A small shift whose initial- and final-state parts nearly cancel can be off by a larger one. A member with unlike atoms of an element gives the sort that its note names. Unless the quantity names an element, that atom can be of another element from one member to the next, as the one that binds comes first. Outside metals each face has its own zero, its vacuum level, so a change of binding energy between faces includes that of their potentials, and spectra wouldn't show it as it stands. Members can differ in their site and coverage, and their own records have the known errors."], "members": [{"member": "WOCl4", "note": "1s of surface O bonded to Al, and to W of the species; its own record has a doubt; its sort is unchecked against measurements. Its energy was slow to settle, probably as electrons drifted into a level that the hole pulls down, so every functional's value may include some or all of that transfer.", "HSE06": 1.23, "PBEsol": 1.07}, {"member": "WF6", "note": "1s of surface O bonded to 2 Al, and to W of the species; its own record has a doubt; its sort is unchecked against measurements. Its energy was slow to settle, probably as electrons drifted into a level that the hole pulls down, so every functional's value may include some or all of that transfer.", "r²SCAN": 1.78, "HSE06": 1.9, "PBEsol": 1.67}, {"member": "WCl6", "note": "1s of surface O bonded to W of the species; its own record has a doubt; its sort is unchecked against measurements. Its energy was slow to settle, probably as electrons drifted into a level that the hole pulls down, so every functional's value may include some or all of that transfer. Its values, but for PBEsol's, are from a second start, which stops sooner, with less transfer of electrons, and where a transfer is real the first may be the better.", "r²SCAN": 1.75, "HSE06": 2.02, "PBEsol": 1.56}]}]}